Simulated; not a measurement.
{"formula": "TaFeB", "space_group": "Pmma", "property": "a calculation that gave no result", "of": {"calculation": "magnetocrystalline anisotropy", "settings": {"functional": "r2SCAN", "self-consistent": false}}, "method": {"name": "magnetocrystalline anisotropy, for the crystal as relaxed in r²SCAN", "program": "dft"}, "notes": ["The remaining notes are on the crystal's structure and ground state.", "r²SCAN puts the magnetic metals Cr, Fe and Co too low in energy beside many of their compounds, so one that has been made can seem unstable, most of all where that element is among its competing phases.", "A non-collinear magnetic order, of which none was calculated, may be lower.", "r²SCAN can give a metal moments that are too large, or that the real one lacks, and can choose the wrong order."], "caution": "The crystal's structure or ground state is in some doubt; see the notes after the results.", "structure": {"cell": {"a": 10.392, "b": 3.16, "c": 6.021}, "sites": [["Ta", "2e", 0.25, 0, 0.1428], ["Ta", "4i", 0.0458, 0, 0.7596], ["Fe", "2f", 0.25, 0.5, 0.7922], ["Fe", "4j", 0.127, 0.5, 0.4259], ["B", "2e", 0.25, 0, 0.5493], ["B", "4j", 0.0859, 0.5, 0.0487]], "relaxed_in": "r²SCAN", "starting_structure": "a calculated one from the Alexandria database"}, "ground_state": {"method": "r²SCAN", "program": "dft", "energy_above_hull_meV_per_atom": 48, "magnetic_order": "antiferromagnetic", "kind_of_order_is_decided_in_this_method": false}, "notes_on_the_results": {"notes": ["The anisotropy is not settled, since the spins' response to spin–orbit coupling comes out unstable. An unstable response may be the method's fault, or the calculated collinear order may be no minimum.", "The remaining notes are on the crystal's structure and ground state.", "Another structure of this formula, one from the Materials Project in space group P-62m, lies 16 meV per atom below the crystal.", "The magnetic order is undecided, since the lowest states are too close to rank with confidence.", "In its magnetic order, a distortion shifts atoms by up to 0.01 Å, which is averaged out in the structure that is given."]}, "run_times": {"this_calculation": ["r²SCAN single point with force-theorem magnetic anisotropy, stopped by an error, 3 runs (18 atoms, 200 k-points, spin-polarised): 2.9 to 4.0 min each on 16 vCPUs, summing to 10 min."]}}